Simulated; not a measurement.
{"formula": "ZnTa2O6", "space_group": "Pbcn", "property": "point defect", "of": {"defect": "Ta on Zn's site"}, "method": {"name": "r²SCAN supercell at one k-point, searched from several starting structures in PBEsol, corrected for its size, and set against HSE06's band edges", "program": "VASP 6.6.1, with our DFT code for the band edges and the permittivity, and pydefect 0.10.1 for the correction", "known_error": "This sort of defect wasn't checked systematically, but donors' levels deeper than 0.1 eV were 0.4 eV from measured ones on average, and anion vacancies' 0.6 eV; formation energies were 0.5 eV off for Schottky and Frenkel pairs, nearly all in halides, and a like calculation of neutral oxygen vacancies was 0.8 eV off."}, "notes": ["Charges from +3 to +1 were calculated, in a supercell of 144 atoms whose images lie 10.1 Å apart. There, at one mean-value k-point, away from Γ, VASP relaxed eleven defect structures with PBEsol, and then, with r²SCAN, the best at each charge that the defect held. A relaxation stops, often at its first step in the second functional, once it is predicted to gain under 4 meV more in the first or 8 meV in the second, and that gain is counted. One that runs out of steps may have up to 50 meV left. The size correction (after Kumagai and Oba) uses a static permittivity of 27 to 52 by axis.", "Where Ta has a partly filled d or f shell, its levels are less sure, since r²SCAN misplaces such a shell.", "Only the nearest neighbours are listed, so longer bonds may be left out. In such a compound of Ta, HSE06's gap may be too wide as well as too narrow, and the levels' depths err with it. The edges' error also passes into the formation energies of charged states, and of those with a shallow or localised carrier.", "The remaining notes are on the crystal's structure and ground state.", "In a wide-gap oxide of Ti, V, Nb, Ta, Mo or W, the gap in r²SCAN is typically 0 to 15% below the measured edge of absorption, by our tests."], "caution": "Some of these results are doubtful; see the notes after them.", "values": {"host_band_gap_eV": 4.65, "stable_charges": [3, 1], "further_charges_may_be_stable": true, "transition_levels": [{"charges": "+3/+1", "above_valence_band_eV": 4.17, "below_conduction_band_eV": 0.49}], "formation_energy_with_fermi_level_at_valence_band_top_eV": {"+3": -10.58, "+1": -2.25}, "formation_energy_with_fermi_level_in_mid_gap_eV": -3.61, "growth_for_these_energies": {"favours_the_defect": "most", "chemical_potentials_from_elements_at_0_K_eV": {"Ta": -2.04, "Zn": 0.0}, "in_equilibrium_with": ["elemental Zn", "solid Ta₂O₅ (structure by analogy)"]}, "opposite_growth": {"chemical_potentials_from_elements_at_0_K_eV": {"Ta": -8.18, "Zn": -2.18}, "in_equilibrium_with": ["O₂ gas at 1000 K and 1 bar", "solid Zn₃Ta₂O₈ from the Materials Project"], "adds_to_formation_energy_eV": 3.96}}, "structure": {"cell": {"a": 4.707, "b": 17.119, "c": 5.059}, "sites": [["Zn", "4c", 0, 0.1022, 0.25], ["Ta", "4c", 0, 0.444, 0.25], ["Ta", "4c", 0, 0.7802, 0.25], ["O", "8d", 0.2187, 0.4646, 0.5719], ["O", "8d", 0.2299, 0.1286, 0.5987], ["O", "8d", 0.239, 0.2106, 0.0738]], "relaxed_in": "r²SCAN", "starting_structure": "a measured one from the Crystallography Open Database"}, "ground_state": {"method": "r²SCAN", "program": "our DFT code", "energy_above_hull_meV_per_atom": 0, "magnetic_order": "none"}, "notes_on_the_results": {"notes": ["Aligned by the mean electrostatic potential, HSE06's valence-band top lies 0.80 eV below r²SCAN's, and its conduction-band bottom 0.35 eV above r²SCAN's, whose gap is 3.50 eV with the supercell's settings. These values leave out spin–orbit coupling, which narrows the ground state's gap by 0.09 eV. Unless it is said below, a deep level stays put while those edges move, so its depth changes by that edge's shift.", "The level (+3/+1) takes more than one electron at once, but there the charge +2 lies 0.04 eV higher with its electron self-trapped (and its self-interaction taken out), so near that a negative U isn't shown. It isn't known whether the defect can turn negative.", "At a charge of +3, it has 6 O at 1.90 to 2.14 Å, where Zn had 6 O at 1.97 to 2.35 Å. At a charge of +1, it has 6 O at 1.92 to 2.14 Å, where Zn had 6 O at 1.97 to 2.35 Å, and lies 0.3 Å off the site.", "The following capture's numbers are only for information, and aren't settled, since one of its two states is never stable. At a charge of +2 the defect can capture a hole from the valence-band top, which frees 4.21 eV. The atoms then move, by 3.4 amu^½ Å in mass-weighted distance, and give 1.05 eV to phonons, so the emission peaks at 3.16 eV. Of that relaxation, 0.32 eV is the correction for the cell's size, mostly for the ions' polarisation beyond it. The motion and its forces are only those within the cell. By the forces that set off that motion, the phonons' mean energy is 73 meV, and so the Huang–Rhys factor is 14. That makes the band 0.65 eV wide at half its height in the cold, and 0.69 eV at 300 K. The two states' parabolas cross 2.4 eV up, which is the classical barrier to capture without light. Any error in HSE06's gap passes into these energies. This capture is at the level (+3/+2), 4.21 eV above the valence-band top and 0.44 eV below the conduction-band bottom. That isn't among the levels above, since the state at a charge of +2 misses being stable by 0.04 eV where it comes nearest. In that state the electron traps itself. It is shared by two Ta, which close from 3.27 to 3.04 Å and hold 38% and 30% of its orbital.", "These further numbers aren't settled. With a calculated band mass of 2 free-electron masses, a hydrogen-like model would bind the electron at a charge of 0 by roughly 0.018 eV.", "No charge more negative than +1 was calculated. The defect may rearrange again to take more carriers, so which of those are stable isn't known.", "These numbers aren't settled, and are only for information. With the Fermi level at the valence-band top, the formation energy came out at 2.38 eV or less at a charge of 0. A bound isn't a run's energy, but that of the next charge with a weakly bound carrier added.", "With the Fermi level at the valence-band top, the formation energy is −6.38 eV at a charge of +2. By these runs that charge is never stable.", "O₂ is taken as no richer than at 1000 K and 1 bar, and all else is at 0 K. With the Fermi level less than 3.53 eV above the valence-band top its energy is below zero, so it would form until it had pushed the Fermi level back."]}, "run_times": {"this_property": ["Our DFT code, r²SCAN single point (36 atoms, 24 k-points): 17 s on 4 vCPUs (AMD EPYC).", "Our DFT code, HSE06 single point with band energies (36 atoms, 18 k-points, bands at 5 k-points): 3.6 min on 16 vCPUs (AMD EPYC).", "Our DFT code, r²SCAN single point with band energies (36 atoms, 50 k-points, bands at 4 k-points): 11 s on 16 vCPUs (AMD EPYC).", "Our DFT code, r²SCAN DFPT Γ-point phonons, permittivity and Born charges with their ground state (36 atoms, 24 k-points, further k-points of its own for the field's response): 2.3 min on 16 vCPUs (AMD EPYC).", "pydefect, finite-size charge corrections, 19 runs: 2 to 14 s each on 4 vCPUs (AMD EPYC), summing to 92 s.", "Its runs, timed or not, include those on the perfect crystal, and any on an element, but not those behind its hull of competing phases."]}}